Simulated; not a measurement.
{"formula": "CoPd2Ag", "space_group": "P4/mmm", "property": "magnetocrystalline anisotropy and orbital moments", "method": {"name": "r²SCAN with spin–orbit coupling, in the projected form, by second variation, summed by tetrahedra", "program": "dft", "known_error": "On 20 ferromagnetic metals in our tests, given their measured structures and orders, it had the measured easy direction for 16 and the anisotropy constant within a factor of two for 10, but another order can reverse its sign. r²SCAN has no unique form for spins that can tilt. On 60 random magnets with small cells, in the DFT code but with smearing, older PAW data and coarser k-meshes, the spin–orbit part in its multicollinear form, which we trust less, differed from the projected form's by a median of 21%, and had the other sign for 6. In the projected form, second variation came within 10% of self-consistent runs for 56 of the 58 of those that had both."}, "notes": ["The anisotropy is for 0 K, and includes the dipolar energy. We haven't tested the orbital moments against measurements.", "The remaining notes are on the crystal's structure and ground state.", "r²SCAN puts the magnetic metals Cr, Fe and Co too low in energy beside many of their compounds, so one that has been made can seem unstable, most of all where that element is among its competing phases.", "r²SCAN can give a metal moments that are too large, or that the real one lacks, and can choose the wrong order."], "caution": "The crystal's structure or ground state is in some doubt; see the notes after the results.", "values": {"anisotropy_constant_MJ_per_m3": 2.27, "anisotropy_energy_meV_per_magnetic_atom": 0.84, "easy_axis": "c", "direction_is_clear_of_the_k_point_error": true, "orbital_moments_μB": {"spins along c": {"Co": 0.107, "Pd": 0.032}, "spins along a": {"Co": 0.072, "Pd": 0.033}}}, "structure": {"cell": {"a": 2.804, "c": 7.49}, "sites": [["Co", "1a", 0, 0, 0], ["Pd", "2h", 0.5, 0.5, 0.2233], ["Ag", "1b", 0, 0, 0.5]], "relaxed_in": "r²SCAN", "starting_structure": "a calculated one from the Alexandria database"}, "ground_state": {"method": "r²SCAN", "program": "dft", "energy_above_hull_meV_per_atom": 36, "magnetic_order": "antiferromagnetic", "kind_of_order_is_decided_in_this_method": false}, "notes_on_the_results": {"notes": ["In the calculated order, spins are parallel out to 6.27 Å, and opposed in all of the Co–Co pairs at 7.49 Å and in none at 7.93 Å. The real crystal's pattern can be another.", "Spin–orbit coupling is added to the collinear state by second variation. In r²SCAN the spin moments within atomic spheres are Co ±2.30, Pd ±0.26 μB.", "The easy axis is c. Spins at right angles to it, along a, cost 0.84 meV per magnetic atom more, so K = 2.27 MJ/m³, to within about 0.32 from the k-points and how they are summed.", "In meV per magnetic atom, the energy along a less that along c is made of +0.69 from spin–orbit coupling in second variation with smearing, +0.24 from removing the smearing and −0.09 from the dipolar fields between the atoms (without a sample's shape). Half the change in each element's spin–orbit energy is Co +0.65, Pd +0.04, Ag −0.01. That splits what two elements cause together equally between them, and would add up to the first part if second order were exact.", "Orbital moments are means over a site's atoms, projected on orthogonalised (Löwdin) atomic orbitals, in second variation, and positive where parallel to the atom's spin.", "The dipolar part is summed over the spin density of the run without spin–orbit coupling. It leaves out each atom's field on itself, taking an atom to be all the points that lie nearest to it.", "In its projected form, r²SCAN sees the spin density only along the direction that is being tested, so a tilt of the spins away from that direction has no exchange field.", "By the DFT code's own check, the state without spin–orbit coupling may be unstable. No lower one was sought, and it could have another anisotropy.", "The finest k-mesh has 13,689 points. The directions' energies are summed on it by tetrahedra, which have no smearing but converge more slowly with the k-mesh. The density, the spin and orbital moments and the elements' shares have a Gaussian smearing of 0.1 eV. The PAW data and the cutoff, of 561 eV, are the defaults of the DFT code.", "The remaining notes are on the crystal's structure and ground state.", "The magnetic order is undecided, since the lowest states are too close to rank with confidence."]}, "run_times": {"this_property": ["r²SCAN single point (8 atoms, 507 k-points, spin-polarised): 56 s on 4 vCPUs (Intel Xeon).", "NumPy and SciPy, dipolar sum over the spin density: 7 s on 4 vCPUs (Intel Xeon).", "r²SCAN single point with force-theorem magnetic anisotropy, continued from the converged state, 2 runs (8 atoms, 507 k-points, spin-polarised): 7.9 min (4,056-point k-mesh for the non-self-consistent bands) and 17 min (13,689-point k-mesh for the non-self-consistent bands) on 4 vCPUs (Intel Xeon).", "Together these used 1.7 vCPU-hours."]}}